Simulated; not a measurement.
{"formula": "La4Mg3Zn", "space_group": "P4/mmm", "property": "electric field gradients and quadrupole couplings", "method": {"name": "r²SCAN", "program": "dft", "known_error": "In our tests on 74 crystals, 83 quadrupole couplings of various elements lay typically 10% from the measured ones, and within 25% four times in five, though small ones can be far off."}, "notes": ["The gradients are for atoms at rest. Vzz is the tensor's principal value of largest size. A coupling is the size of eQVzz/h, for the isotope's tabulated quadrupole moment Q (Stone, IAEA, INDC(NDS)-0833, 2021). A site's number counts its element's sites in the structure's order."], "caution": "Some of these results are doubtful; see the notes after them.", "structure": {"cell": {"a": 3.892, "c": 15.907}, "sites": [["La", "2g", 0, 0, 0.1278], ["La", "2g", 0, 0, 0.3919], ["Mg", "1c", 0.5, 0.5, 0], ["Mg", "2h", 0.5, 0.5, 0.2569], ["Zn", "1d", 0.5, 0.5, 0.5]], "relaxed_in": "r²SCAN", "starting_structure": "a calculated one from the Alexandria database"}, "values": {"sites": {"La1": {"Vzz_1e21_V_per_m2": -3.59, "asymmetry": 0.0, "Vzz_axis": "along c", "isotope": "139La", "quadrupole_coupling_size_MHz": 17.9, "highest_NQR_line_MHz": 3.84}, "La2": {"Vzz_1e21_V_per_m2": 4.23, "asymmetry": 0.0, "Vzz_axis": "along c (towards a neighbouring La)", "isotope": "139La", "quadrupole_coupling_size_MHz": 21.0, "highest_NQR_line_MHz": 4.51}, "Mg1": {"Vzz_1e21_V_per_m2": 0.04, "asymmetry": 0.0, "isotope": "25Mg", "quadrupole_coupling_size_MHz": 0.207, "highest_NQR_line_MHz": 0.062}, "Mg2": {"Vzz_1e21_V_per_m2": 0.16, "asymmetry": 0.0, "isotope": "25Mg", "quadrupole_coupling_size_MHz": 0.774, "highest_NQR_line_MHz": 0.232}, "Zn": {"Vzz_1e21_V_per_m2": -0.22, "asymmetry": 0.0, "isotope": "67Zn", "quadrupole_coupling_size_MHz": 0.657, "highest_NQR_line_MHz": 0.197}}}, "ground_state": {"method": "r²SCAN", "program": "dft", "energy_above_hull_meV_per_atom": 4, "magnetic_order": "none"}, "notes_on_the_results": {"notes": ["At Mg1, Mg2 and Zn, a coarser mesh of k-points may change the gradient by up to a quarter, or by 0.04 × 10²¹ V/m² where it is small."]}, "run_times": {"this_property": ["r²SCAN single point with electric field gradients (8 atoms, 1,734 k-points): 15 s on 16 vCPUs (AMD EPYC).", "r²SCAN single point with electric field gradients (8 atoms, 768 k-points): 31 s on 4 vCPUs (AMD EPYC).", "Together these used 6.1 vCPU-minutes."]}}